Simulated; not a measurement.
{"formula": "Cu5Si2", "space_group": "Cmcm", "property": "optical response and colour of a metal", "method": {"name": "r²SCAN", "program": "dft", "known_error": "In our tests on 21 metals, its reflectance near 633 nm missed the measured one by 4 percentage points in the median, but by 19 to 28 in copper, TiN and AuAl₂, and in an earlier test by 38 in VN."}, "notes": ["The spectrum is that of independent particles, without local fields or spin–orbit coupling. The free electrons' damping isn't calculated, but taken as 0.1 eV. The transitions between bands are smeared by 0.1 eV, and their lifetimes, which would smooth peaks and dips, are left out.", "A reflectance is a flat surface's at normal incidence, and the colour is that of its mirror reflection in daylight. They and ε are means over polarisations. The film is free-standing and has that mean ε, and the sunlight is AM1.5G. The sphere is far smaller than the wavelength, and a value for a range is a mean over photon energy. The dip is the lowest clear local minimum from 390 to 750 nm, and its place is only rough.", "r²SCAN puts the filled d bands of Cu too high, so any transitions from them begin too low, in a true metal by some tenths of an eV.", "The lowest plasmon is taken as the first energy at which ε₁ rises through zero with an ε₂ under 2, or under 5 if that zero is sharp. The strongest peak of energy loss can lie far higher. Over 8 eV ε₁ often grazes zero, so the plasmon can be many eV wide, and another zero could have counted. Its energy hasn't been tested against measurement."], "structure": {"cell": {"a": 3.613, "b": 26.936, "c": 3.593}, "sites": [["Cu", "4c", 0, 0.034, 0.25], ["Cu", "4c", 0, 0.2499, 0.25], ["Cu", "4c", 0, 0.466, 0.25], ["Cu", "4c", 0, 0.6013, 0.25], ["Cu", "4c", 0, 0.818, 0.25], ["Si", "4c", 0, 0.6874, 0.25], ["Si", "4c", 0, 0.9049, 0.25]], "relaxed_in": "r²SCAN", "starting_structure": "a calculated one from the Alexandria database"}, "values": {"unscreened_plasma_energy_of_free_electrons_eV": 7.63, "least_unscreened_plasma_energy_over_polarisations_eV": 5.79, "polarisation_of_plasmon_and_onset": "along c", "lowest_plasmon_eV": 17.3, "interband_onset_eV": null, "reflectance_percent": {"450 nm": 48, "550 nm": 67, "633 nm": 85, "650 nm": 86}, "permittivity_at_633_nm": {"ε1": -15, "ε2": 4.9}, "dip_in_reflectance": {"wavelength_nm": 470, "reflectance_percent": 46}, "interband_ε2": {"0.5 eV": 108, "0.75 eV": 45, "1 eV": 19, "1.25 eV": 12, "1.5 eV": 7.2, "2 eV": 4.0, "3 eV": 11, "5 eV": 7.4}, "plasmonic_quality_−ε1/ε2_at_633_nm": 3.1, "colour_CIELAB": {"L*": 86, "a*": 9, "b*": 19, "C*": 21}, "sunlight_absorbed_by_an_opaque_piece_percent": 21, "daylight_through_a_10_nm_film_percent": 51, "width_of_hyperbolic_range_eV": 0.0, "absorption_of_a_small_sphere_in_water_um2_per_um3": {"400 to 700 nm": 24, "700 to 1350 nm": 1.3}, "mean_interband_ε2_from_800_to_2500_nm": 30}, "ground_state": {"method": "r²SCAN", "program": "dft", "energy_above_hull_meV_per_atom": 117, "magnetic_order": "none"}, "notes_on_the_results": {"notes": ["The free electrons' plasma energy is 7.63 eV (8.2 along a, 5.8 along b and 8.6 along c). The plasmon is given for light polarised along c, where the crystal conducts best. With the transitions between bands, the lowest plasmon lies at 17.30 eV, where that polarisation's ε₁ rises through zero and ε₂, with the free electrons' part, is 0.71.", "Up to 8 eV, the mean ε₂ of the transitions between bands has a local peak of 12 at 2.9 eV. For light polarised along c, the ε₂ of the transitions between bands is already over 1 at 0.3 eV, the lowest energy that is looked at, so no onset is given. A clear window, in which it stays under 1 just above the plasmon, is looked for only where the plasmon lies under 5 eV.", "At 633 nm, by axis, ε is −17 + 4.8i along a, −9.9 + 5.9i along b and −18 + 4.0i along c. Depending on the polarisation, it reflects 89% along a, 75% along b and 90% along c, a contrast of 16 points by the unrounded values.", "Between 0.5 and 5 eV, a small sphere of it in water absorbs with its most prominent peak at 2.45 eV, where its cross-section for each volume is 36 μm² per μm³ and ε is −5.0 + 5.2i for the polarisation that absorbs most. By 5 eV that cross-section has risen further, to 70. The sphere's plasmon needs ε₁ near −3.5 and a small ε₂.", "From 2.34 eV to 2.92 eV, ε₁ is negative for one polarisation and positive for another. But to count as hyperbolic it has to be larger in size than ε₂ in both, and no such range is 0.05 eV wide. Within that stretch it comes nearest at 2.56 eV, where ε is −4.1 + 6.9i along a, 4.2 + 11i along b and −3.2 + 6.6i along c."]}, "run_times": {"this_property": ["r²SCAN single point with independent-particle optics (14 atoms, 324 k-points, 164 bands, k·p interpolation between the k-points): 2.8 min on 4 vCPUs (AMD EPYC)."]}}